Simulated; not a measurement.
{"material": "amorphous SiO₂/largely crystalline HfO₂ with an oxide layer of 50% Ac and 50% Zr", "family": "dipole layers between amorphous silica and largely crystalline hafnia", "design": {"dopant": "Zr", "codopant": "Ac", "share": 50}, "added_cations_1e14_per_cm2": {"Ac": 3.63, "Zr": 3.63}, "method": "Learned potentials made this structure. NEP89 quenched the two films, and PET-MAD relaxed them, and then, with every mass set to 25 u, melted the middle of the stack at 5000 K, held it at 3200 K for 4.5 ps, cooled it to 1400 K in 9 ps and then to 100 K, and relaxed it. r²SCAN at 500 eV (PAW, Γ point, dipole correction) then relaxed it for up to 12 steps, towards 0.12 eV/Å. Atoms tagged 0 stayed where the potentials put them, and those tagged 2 moved as one body. The undoped stacks' and crystalline oxides' values were calculated beforehand in the DFT code, with the same PAW files. A threshold shift is the vacuum step of a blank, which is the same stack with a layer of HfO₂, less this stack's.", "check_against_measurements": "This method missed its check: for six elements, differences between mean shifts were 0.32 V off, where 0.25 was allowed and predicting no change gives 0.44. That supports a large change's direction, and not its size. The other quantities are unchecked. No measured shift was compared for Ac. No measured shift was compared for Zr.", "limits": "There is no silicon channel, gate metal or fixed charge, and the layer was put at the interface by hand. The potentials have no explicit long-range electrostatics. PET-MAD's energies favour large dipoles more than r²SCAN's do, so it probably exaggerates differences between layers. The slab's free faces can set its gap. The melt's height is fixed by an assumed volume for each oxide, which the added thickness mostly repeats.", "note": "This is one small glass. Its step scatters from glass to glass by 0.6 to 1.2 V, depending on the layer, so only the mean of many is a prediction. A state's shares are as the DFT code divides it among the atoms, and another division would give other shares.", "zero_of_the_shifts": "The blank only adds HfO₂ to HfO₂, which should shift nothing, yet its vacuum step lies 0.26 ± 0.05 V from that of the stack with no layer, for an unknown cause. So the zero of these shifts is unsure by about that much, and those from the blank were mostly more negative than the measured ones.", "threshold_shift_of_all_cells_V": {"mean": -0.488, "standard_error": 0.071, "cells": 126, "mean_from_the_stack_with_no_layer": -0.225}, "r2SCAN": {"vacuum_step_hafnia_less_silica_eV": -0.493, "slab_gap_eV": 4.212, "highest_filled_state_shares": {"Si": 0.0, "O": 0.93, "Hf": 0.04, "Ac": 0.02, "Zr": 0.0}, "lowest_empty_state_shares": {"Si": 0.04, "O": 0.49, "Hf": 0.05, "Ac": 0.16, "Zr": 0.28}, "threshold_shift_V": -0.754, "largest_force_left_eV_per_angstrom": 0.11, "dopants": {"Ac": {"effective_coordination_number": 5.17, "oxygen_bond_angstrom": 2.51, "share_of_its_oxygens_on_Si": 0.17, "share_of_its_oxygens_on_Hf": 0.67}, "Zr": {"effective_coordination_number": 4.9, "oxygen_bond_angstrom": 2.047, "share_of_its_oxygens_on_Si": 0.29, "share_of_its_oxygens_on_Hf": 0.47}}, "Si_O_Si_bridges": 45, "oxygens_on_one_Si": 6, "O_O_bonds": 0}, "structure_from_the_learned_potentials": {"cell_angstrom": [10.5, 10.5, 30.0], "elements": "Si O O O O O O Si O Si O O Si O Si Si O O O O O O O Si O Si Si Si O Si O O Si O Si O O O Si Si O O O O O O Si Si O O O O O O Si Si O O O O O Si Si O O O O Si O Si O Si Hf O O Hf O O Hf Hf Hf O O Hf O O Hf O O O O O O Hf Hf O O Hf O O O O O O O O Hf O O Hf O O Hf Hf O O Hf O O O O O O Hf O Hf O O O Hf O O O Hf Hf Hf Hf O O O O O Hf Hf O O O Ac Zr O Ac O O O O Zr O O Ac Ac O Zr O O O Zr", "tags": "1110101010101110100110010101011000111110100101100001110011010011010000012111122211122211212122121112111211122212212212112221211112122121212122221111111111111111111111", "positions_angstrom": [[7.57, 4.001, 12.229], [2.373, 10.159, 11.623], [0.461, 6.188, 13.553], [4.388, 4.452, 6.359], [2.086, 7.452, 11.978], [7.135, 4.186, 6.292], [2.742, 2.197, 12.064], [8.097, 5.47, 6.668], [7.547, 2.586, 12.954], [2.338, 1.19, 6.104], [6.444, 1.207, 10.091], [5.652, 2.505, 7.737], [5.232, 7.856, 9.953], [5.092, 6.613, 11.066], [9.533, 5.552, 14.051], [0.326, 8.301, 8.729], [8.564, 8.012, 12.17], [5.387, 7.601, 8.337], [7.51, 8.94, 7.27], [7.308, 10.4, 12.253], [4.116, 6.031, 13.742], [2.685, 3.723, 8.072], [7.8, 0.941, 7.861], [1.405, 3.1, 11.578], [9.202, 10.196, 5.715], [6.21, 10.48, 11.124], [0.176, 9.542, 6.046], [1.026, 6.162, 12.025], [9.549, 5.746, 5.967], [3.352, 0.944, 11.238], [7.622, 6.49, 10.27], [5.148, 8.707, 6.075], [6.307, 1.23, 8.508], [0.181, 9.492, 7.66], [2.432, 8.68, 10.949], [6.255, 4.865, 12.714], [9.408, 8.299, 9.565], [3.814, 8.562, 10.187], [7.381, 5.099, 9.42], [5.132, 10.328, 6.331], [8.875, 4.812, 12.764], [1.743, 5.409, 6.131], [5.978, 4.854, 8.573], [1.697, 4.721, 11.7], [0.517, 6.892, 7.938], [3.413, 1.504, 9.713], [5.333, 6.186, 12.638], [0.481, 6.482, 6.364], [0.49, 7.967, 5.579], [2.345, 2.781, 5.646], [3.814, 0.568, 5.786], [6.148, 7.483, 13.299], [1.417, 8.683, 9.759], [0.3, 2.534, 12.575], [2.765, 4.144, 6.501], [6.256, 7.944, 7.006], [7.571, 3.967, 10.58], [5.081, 3.573, 15.67], [8.501, 5.274, 8.243], [6.267, 9.016, 10.417], [6.557, 0.323, 5.669], [7.849, 10.387, 6.599], [7.711, 7.937, 13.546], [10.3, 6.419, 11.002], [1.267, 0.123, 5.474], [1.192, 2.748, 9.979], [5.297, 0.058, 7.957], [2.272, 2.344, 8.817], [1.971, 1.234, 7.687], [5.749, 4.013, 7.183], [7.004, 6.656, 6.388], [8.951, 7.317, 10.748], [10.006, 2.246, 24.091], [4.669, 0.601, 20.274], [7.212, 3.881, 20.91], [0.975, 5.774, 20.325], [2.155, 4.02, 20.848], [3.608, 3.995, 24.517], [2.166, 7.493, 22.996], [4.757, 5.743, 24.084], [3.275, 4.042, 18.75], [2.202, 2.228, 18.872], [4.618, 5.466, 17.591], [10.004, 5.745, 24.099], [6.006, 5.744, 22.499], [6.048, 0.493, 24.465], [0.899, 2.39, 20.386], [9.48, 9.331, 19.865], [8.856, 7.496, 24.526], [6.875, 9.284, 18.863], [8.86, 0.502, 24.525], [1.773, 0.494, 20.877], [8.857, 3.994, 24.521], [4.755, 9.241, 24.089], [0.945, 9.269, 20.253], [0.756, 9.238, 22.514], [7.618, 3.471, 16.737], [6.06, 2.23, 16.837], [2.605, 7.729, 16.476], [0.799, 3.997, 24.464], [7.26, 7.527, 20.857], [2.461, 5.949, 18.986], [0.599, 1.574, 16.135], [3.284, 9.242, 22.702], [8.423, 6.734, 14.403], [1.606, 9.901, 18.422], [3.771, 7.247, 18.072], [8.535, 2.246, 22.702], [0.8, 0.495, 24.464], [7.421, 7.495, 22.992], [9.941, 1.57, 19.328], [3.608, 7.493, 24.516], [10.007, 9.245, 24.101], [6.181, 5.618, 20.39], [8.534, 9.247, 22.715], [3.28, 5.744, 22.7], [8.343, 0.451, 19.251], [0.763, 2.244, 22.508], [4.793, 4.149, 20.187], [7.182, 0.541, 20.916], [0.754, 5.748, 22.512], [3.287, 2.242, 22.707], [6.049, 4.0, 24.464], [5.887, 2.34, 20.338], [3.609, 0.491, 24.52], [5.554, 9.094, 20.372], [2.347, 3.131, 14.449], [3.988, 9.095, 18.993], [2.275, 4.204, 16.946], [7.422, 0.496, 22.997], [1.856, 7.615, 20.898], [8.533, 5.746, 22.711], [6.048, 7.49, 24.46], [8.402, 7.612, 19.082], [7.419, 3.997, 22.992], [3.543, 0.549, 18.589], [4.755, 2.244, 24.096], [0.011, 4.132, 19.572], [6.009, 2.25, 22.514], [4.982, 0.244, 17.123], [0.798, 7.496, 24.474], [6.009, 9.24, 22.507], [2.17, 3.993, 22.991], [2.171, 0.492, 22.993], [9.683, 4.789, 15.417], [7.396, 5.854, 18.781], [4.767, 0.377, 11.801], [3.752, 8.556, 14.706], [3.359, 4.446, 15.328], [7.61, 9.159, 14.596], [10.08, 3.387, 17.275], [6.754, 0.871, 15.469], [9.826, 0.433, 14.194], [4.898, 7.149, 19.977], [5.378, 7.974, 16.492], [1.16, 1.492, 14.207], [4.606, 2.475, 18.324], [8.577, 0.016, 17.266], [6.849, 5.696, 16.407], [0.257, 9.682, 16.43], [8.18, 7.856, 17.096], [6.817, 9.498, 16.67], [10.245, 6.941, 19.28], [2.065, 10.224, 14.686], [7.01, 1.899, 18.721], [7.958, 0.836, 13.848]]}, "structure_after_r2SCAN": {"cell_angstrom": [10.5, 10.5, 30.0], "elements": "Si O O O O O O Si O Si O O Si O Si Si O O O O O O O Si O Si Si Si O Si O O Si O Si O O O Si Si O O O O O O Si Si O O O O O O Si Si O O O O O Si Si O O O O Si O Si O Si Hf O O Hf O O Hf Hf Hf O O Hf O O Hf O O O O O O Hf Hf O O Hf O O O O O O O O Hf O O Hf O O Hf Hf O O Hf O O O O O O Hf O Hf O O O Hf O O O Hf Hf Hf Hf O O O O O Hf Hf O O O Ac Zr O Ac O O O O Zr O O Ac Ac O Zr O O O Zr", "tags": "1110101010101110100110010101011000111110100101100001110011010011010000012111122211122211212122121112111211122212212212112221211112122121212122221111111111111111111111", "positions_angstrom": [[7.622, 4.167, 12.227], [2.366, 10.24, 11.547], [0.562, 6.314, 13.418], [4.388, 4.452, 6.359], [2.178, 7.505, 11.843], [7.135, 4.186, 6.292], [2.755, 2.274, 12.028], [8.097, 5.47, 6.668], [7.629, 2.757, 12.944], [2.338, 1.19, 6.104], [6.436, 1.286, 10.082], [5.652, 2.505, 7.737], [5.264, 7.973, 9.933], [5.121, 6.761, 11.05], [9.632, 5.756, 13.967], [0.326, 8.301, 8.729], [8.676, 8.192, 12.064], [5.387, 7.601, 8.337], [7.51, 8.94, 7.27], [7.359, 10.542, 12.244], [4.248, 6.336, 13.739], [2.685, 3.723, 8.072], [7.8, 0.941, 7.861], [1.442, 3.214, 11.522], [9.202, 10.196, 5.715], [6.246, 10.572, 11.138], [0.176, 9.542, 6.046], [1.109, 6.249, 11.896], [9.549, 5.746, 5.967], [3.369, 1.007, 11.225], [7.645, 6.556, 10.241], [5.148, 8.707, 6.075], [6.307, 1.23, 8.508], [0.181, 9.492, 7.66], [2.476, 8.769, 10.873], [6.319, 5.059, 12.681], [9.398, 8.357, 9.502], [3.868, 8.731, 10.119], [7.379, 5.146, 9.42], [5.132, 10.328, 6.331], [8.922, 5.01, 12.71], [1.743, 5.409, 6.131], [5.978, 4.854, 8.573], [1.786, 4.823, 11.526], [0.517, 6.892, 7.938], [3.447, 1.557, 9.696], [5.435, 6.405, 12.623], [0.481, 6.482, 6.364], [0.49, 7.967, 5.579], [2.345, 2.781, 5.646], [3.814, 0.568, 5.786], [6.29, 7.716, 13.194], [1.465, 8.716, 9.684], [0.342, 2.773, 12.567], [2.765, 4.144, 6.501], [6.256, 7.944, 7.006], [7.596, 4.043, 10.584], [5.285, 3.842, 15.559], [8.501, 5.274, 8.243], [6.316, 9.124, 10.387], [6.557, 0.323, 5.669], [7.849, 10.387, 6.599], [7.846, 8.18, 13.455], [10.352, 6.496, 10.895], [1.267, 0.123, 5.474], [1.186, 2.75, 9.957], [5.297, 0.058, 7.957], [2.272, 2.344, 8.817], [1.971, 1.234, 7.687], [5.749, 4.013, 7.183], [7.004, 6.656, 6.388], [8.985, 7.379, 10.699], [10.33, 2.716, 24.014], [4.994, 1.04, 20.2], [7.537, 4.327, 20.833], [1.323, 6.23, 20.237], [2.492, 4.479, 20.781], [3.932, 4.464, 24.44], [2.49, 7.963, 22.919], [5.08, 6.213, 24.006], [3.574, 4.479, 18.629], [2.488, 2.665, 18.792], [4.848, 5.841, 17.434], [10.328, 6.215, 24.022], [6.33, 6.214, 22.422], [6.372, 0.963, 24.388], [1.225, 2.853, 20.318], [9.806, 9.772, 19.759], [9.18, 7.966, 24.449], [7.184, 9.698, 18.795], [9.184, 0.972, 24.448], [2.112, 0.949, 20.808], [9.181, 4.464, 24.444], [5.079, 9.71, 24.012], [1.262, 9.726, 20.191], [1.08, 9.708, 22.437], [7.825, 3.81, 16.67], [6.302, 2.567, 16.736], [2.887, 8.24, 16.453], [1.123, 4.466, 24.387], [7.588, 7.978, 20.793], [2.785, 6.394, 18.894], [0.862, 1.867, 16.073], [3.608, 9.712, 22.625], [8.573, 6.99, 14.303], [1.904, 10.354, 18.374], [4.106, 7.69, 17.976], [8.859, 2.716, 22.625], [1.124, 0.965, 24.387], [7.745, 7.965, 22.915], [10.206, 2.045, 19.341], [3.932, 7.963, 24.439], [10.331, 9.714, 24.024], [6.512, 6.059, 20.324], [8.858, 9.717, 22.638], [3.604, 6.214, 22.623], [8.653, 0.885, 19.179], [1.086, 2.714, 22.431], [5.137, 4.598, 20.044], [7.502, 0.986, 20.847], [1.078, 6.218, 22.435], [3.611, 2.712, 22.63], [6.373, 4.47, 24.387], [6.2, 2.781, 20.244], [3.932, 0.961, 24.443], [5.858, 9.542, 20.302], [2.533, 3.48, 14.321], [4.257, 9.525, 18.983], [2.5, 4.582, 16.863], [7.746, 0.966, 22.92], [2.188, 8.076, 20.828], [8.857, 6.216, 22.634], [6.372, 7.96, 24.383], [8.728, 8.046, 19.019], [7.743, 4.466, 22.915], [3.819, 0.969, 18.537], [5.079, 2.713, 24.019], [0.366, 4.588, 19.499], [6.333, 2.72, 22.436], [5.244, 0.604, 17.051], [1.122, 7.966, 24.397], [6.333, 9.709, 22.43], [2.494, 4.463, 22.914], [2.495, 0.962, 22.916], [9.799, 5.07, 15.361], [7.721, 6.297, 18.72], [4.781, 0.431, 11.808], [4.097, 9.022, 14.679], [3.586, 4.756, 15.239], [7.773, 9.401, 14.506], [10.35, 3.692, 17.242], [7.046, 1.162, 15.403], [10.056, 0.62, 14.153], [5.249, 7.577, 19.848], [5.686, 8.34, 16.516], [1.372, 1.799, 14.176], [4.882, 2.87, 18.24], [8.87, 0.451, 17.206], [7.128, 6.038, 16.373], [0.55, 9.929, 16.394], [8.558, 8.296, 17.025], [7.142, 9.867, 16.636], [10.567, 7.394, 19.231], [2.34, 10.575, 14.572], [7.285, 2.287, 18.637], [8.199, 1.024, 13.775]]}, "run_times": ["melt and quench of 2 cells with the learned potential PET-MAD, 64 runs (166 atoms): 3,029 to 5,940 s each on 4 vCPUs (AMD EPYC, Intel Xeon).", "r²SCAN relaxation, 128 runs (166 atoms): 300 to 3,095 s each on 16 vCPUs (AMD EPYC, Intel Xeon).", "HSE06 single point, 4 runs (166 atoms): 790 to 1,558 s each on 16 vCPUs (AMD EPYC, Intel Xeon)."]}